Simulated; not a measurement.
{"formula": "Rb2Tl2Te3", "space_group": "C2/m", "property": "optical response and colour of a metal", "method": {"name": "r²SCAN+rVV10", "program": "dft", "known_error": "In our tests on 21 metals, its reflectance near 633 nm missed the measured one by 4 percentage points in the median, but by 19 to 28 in copper, TiN and AuAl₂, and in an earlier test by 38 in VN."}, "notes": ["The spectrum is that of independent particles, without local fields or spin–orbit coupling. The free electrons' damping isn't calculated, but taken as 0.1 eV. The transitions between bands are smeared by 0.1 eV, and their lifetimes, which would smooth peaks and dips, are left out.", "A reflectance is a flat surface's at normal incidence, and the colour is that of its mirror reflection in daylight. They and ε are means over polarisations. The film is free-standing and has that mean ε, and the sunlight is AM1.5G. The sphere is far smaller than the wavelength, and a value for a range is a mean over photon energy."], "caution": "Some of these results are doubtful; see the notes after them.", "structure": {"cell": {"a": 15.885, "b": 4.658, "c": 9.548, "beta": 121.42}, "sites": [["Rb", "4i", 0.4629, 0, 0.2529], ["Tl", "4i", 0.1965, 0, 0.2989], ["Te", "2a", 0, 0, 0], ["Te", "4i", 0.1579, 0, 0.5945]], "relaxed_in": "r²SCAN+rVV10", "starting_structure": "a calculated one from the Alexandria database"}, "values": {"unscreened_plasma_energy_of_free_electrons_eV": null, "polarisation_of_plasmon_and_onset": "none, as they are those of the mean ε", "lowest_plasmon_eV": null, "interband_onset_eV": null, "reflectance_percent": {"450 nm": 20, "550 nm": 36, "633 nm": 48, "650 nm": 49}, "permittivity_at_633_nm": {"ε1": 3.1, "ε2": 3.6}, "interband_ε2": {"0.5 eV": 10, "0.75 eV": 8.7, "1 eV": 9.6, "1.25 eV": 13, "1.5 eV": 13, "2 eV": 3.8, "3 eV": 4.3, "5 eV": 6.9}, "colour_CIELAB": {"L*": 67, "a*": 7, "b*": 25, "C*": 26}, "sunlight_absorbed_by_an_opaque_piece_percent": 65, "daylight_through_a_10_nm_film_percent": 68, "width_of_hyperbolic_range_eV": 0.66, "absorption_of_a_small_sphere_in_water_um2_per_um3": {"400 to 700 nm": 19, "700 to 1350 nm": 2.3}, "mean_interband_ε2_from_800_to_2500_nm": 11}, "ground_state": {"method": "r²SCAN+rVV10", "program": "dft", "energy_above_hull_meV_per_atom": 59, "magnetic_order": "none"}, "notes_on_the_results": {"notes": ["In this method it is a semimetal, whose few free carriers depend on how the Fermi level is smeared. Their plasma energy comes out about 0.3 eV (0.4 at 50° from a, 0.2 along b and 0.1 at 19° from c), which is too rough to count as a value, and the plasmon gets none either.", "Up to 8 eV, the mean ε₂ of the transitions between bands has local peaks of 14 at 1.4 eV, 4.3 at 3.0 eV and 8.3 at 4.7 eV. It is already over 1 at 0.3 eV, the lowest energy that is looked at, so no onset is given.", "At 633 nm, by axis, ε is −7.3 + 1.4i at 59° from a, 7.4 + 1.4i at 28° from c and 9.1 + 8.1i along b. Depending on the polarisation, the reflectance runs from 22 to 88%, a contrast of 66 points.", "Between 0.5 and 5 eV, a small sphere of it in water absorbs with its most prominent peak at 2.15 eV, where its cross-section for each volume is 43 μm² per μm³ and ε is −3.5 + 2.1i for the polarisation that absorbs most. By 5 eV that cross-section has risen further, to 65. The sphere's plasmon needs ε₁ near −3.5 and a small ε₂.", "From 1.65 eV to 2.31 eV the crystal is hyperbolic: ε₁ is negative for one polarisation and positive for another, and in both larger in size than ε₂. The loss matters least at 1.82 eV, where ε is −16 + 2.1i at 61° from a and 7.0 + 0.99i at 29° from c. Its lower end is set by the negative ε₁, and just beyond it ε is −23 + 23i at 58° from a. Its upper end is set by the negative ε₁, and just beyond it ε is −1.8 + 1.8i at 55° from c.", "The remaining notes are on the crystal's structure and ground state.", "The ground state's bands, in r²SCAN+rVV10, touch or overlap only slightly, and that functional can close a real gap."]}, "run_times": {"this_property": ["r²SCAN+rVV10 single point with independent-particle optics (7 atoms, 120 k-points, 125 bands, k·p interpolation between the k-points): 92 s on 4 vCPUs (Intel Xeon)."]}}